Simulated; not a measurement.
{"formula": "SmDy2ErN4", "space_group": "P2/m", "property": "band gap", "method": {"name": "HSE06, without phonons or spin–orbit coupling", "program": "our DFT code", "known_error": "In our tests on six semiconductors with 4f electrons in the core, HSE06's gap was narrower than the measured one, mostly an edge of absorption, by 0.35 eV on average and by up to 0.6."}, "notes": ["Real 4f levels can lie within the gap, and absorb light below it.", "Coordinates of k are in the reciprocal axes of the conventional cell.", "The remaining notes are on the crystal's structure and ground state.", "Sm, Dy and Er are calculated as trivalent, with their 4f electrons held in the core, so those moments and levels are left out. Their PAW files are pslibrary's, regenerated with an added f projector that was set by agreement with VASP.", "Sm's empty 4f level may really lie below the conduction band, and narrow the gap."], "structure": {"cell": {"a": 6.018, "b": 3.474, "c": 6.019, "beta": 109.47}, "sites": [["Sm", "1a", 0, 0, 0], ["Dy", "1e", 0.5, 0.5, 0], ["Dy", "1g", 0.5, 0, 0.5], ["Er", "1f", 0, 0.5, 0.5], ["N", "2m", 0.2505, 0, 0.7457], ["N", "2n", 0.2539, 0.5, 0.2559]], "relaxed_in": "r²SCAN", "starting_structure": "a calculated one from the Alexandria database"}, "values": {"band_gap_eV": 0.79, "gap_type": "direct", "valence_top_at": "Γ", "conduction_bottom_at": "Γ", "least_direct_gap_eV": 0.79}, "ground_state": {"method": "r²SCAN", "program": "our DFT code", "energy_above_hull_meV_per_atom": 17, "band_gap_eV": 0.31, "magnetic_order_without_4f_moments": "none"}, "notes_on_the_results": {"notes": ["The conduction bands are as low at the zone-boundary point k = (0.5, 0.5, −0.5), to within 0.01 eV."]}, "run_times": {"this_property": ["Our DFT code, HSE06 single point with band energies (8 atoms, 128 k-points, bands at 1 k-point): 2.3 min on 16 vCPUs (Intel Xeon)."]}}